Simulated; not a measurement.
{"formula": "ErPt3", "space_group": "Pm-3m", "property": "relaxed structure and ground state", "method": {"name": "optB88-vdW", "program": "VASP 6.6.1", "in_general": "The crystal is relaxed with density functional theory in VASP, a plane-wave PAW code, using optB88-vdW, a nonlocal van der Waals functional, with spin. DFT starts from a learned potential's guess (PET-MAD or PET-OMat) where that lies near the starting structure, and from the starting structure too where the guess goes far. A few collinear magnetic orders are tried wherever a moment survives, and the relaxation keeps the starting symmetry unless such an order lowers it. All this is at 0 K, for perfectly ordered crystals, without zero-point energy, spin–orbit coupling or a Hubbard U. VASP gives the energies, forces and stresses, and our own optimiser moves the atoms and the cell, with the stress corrected for the finite cutoff.", "caveats": ["Holding 4f in the core can leave false steps in formation energy against La and Lu, which keep it in the valence. We haven't measured them in optB88-vdW. A frozen 4f shell overstates the lanthanides' contraction. In our r²SCAN tests against measured cells, insulators' volumes were typically 2% too large with Pr or Nd and 1 to 2% too small with Dy to Tm, against 0.5% too large with Y, La or Lu.", "Our PAW files hold the 4f electrons of Er in the core, as those of a trivalent ion, so its 4f moments and levels are left out unless a method treats that shell by name."]}, "notes": ["Er is calculated as trivalent, with its 4f electrons held in the core, so their moment and levels are left out.", "Holding 4f in the core can leave false steps in formation energy against La and Lu, which keep it in the valence. We haven't measured them in optB88-vdW. A frozen 4f shell overstates the lanthanides' contraction. In our r²SCAN tests against measured cells, insulators' volumes were typically 2% too large with Pr or Nd and 1 to 2% too small with Dy to Tm, against 0.5% too large with Y, La or Lu."], "values": {"volume_Å3_per_atom": 17.24, "density_g_per_cm3": 18.12, "formation_energy_eV_per_atom": -1.113, "band_gap_eV": 0.0, "magnetic_order_without_4f_moments": "none"}, "structure": {"cell": {"a": 4.101}, "sites": [["Er", "1a", 0, 0, 0], ["Pt", "3c", 0, 0.5, 0.5]], "relaxed_in": "optB88-vdW", "starting_structure": "a measured one from the Crystallography Open Database", "before_relaxation": {"space_group": "Pm-3m", "cell": {"a": 4.052}, "sites": [["Er", "1a", 0, 0, 0], ["Pt", "3c", 0, 0.5, 0.5]]}}, "measured": ["Measured at an unlisted temperature: a = 4.052 Å (Erdmann and Keller, Journal of Solid State Chemistry 7, 40, 1973; COD 1524324). The relaxed volume is 3.7% larger."], "notes_on_the_results": {"notes": ["Relaxed ErPt₃: space group Pm-3m, 4 atoms in the primitive cell, 17.24 Å³ per atom, 18.12 g/cm³", "Neighbours: Er has 12 Pt at 2.90 Å [cuboctahedron]. Pt has 4 Er at 2.90 Å and 8 Pt at 2.90 Å [cuboctahedron].", "Formation energy: −1.113 eV per atom, from hcp Er (space group P6_3/mmc) and fcc Pt (space group Fm-3m).", "Magnetism: no moments. No lower state came from starting with parallel or opposed spins. Er's 4f moment is left out, since its 4f electrons are held in the core.", "Band gap (optB88-vdW): none, so it is a metal. The density of states at the Fermi level, averaged over about 0.1 eV, is 0.77 per eV per atom."]}, "run_times": {"this_calculation": ["The learned potential PET-OMat, first guess at the structure, which DFT may not use (4 atoms): 12 s on 4 vCPUs (Intel Xeon).", "VASP, optB88-vdW single point, 10 runs (light settings): from 12 s (4 atoms, 432 k-points) to 97 s (8 atoms, 216 k-points, spin-polarised) on 16 vCPUs, summing to 6.6 min.", "The learned potential PET-OMat, finite-difference Hessian to precondition DFT's relaxation, 2 runs (4 atoms): 7 s each on 4 vCPUs (Intel Xeon).", "VASP, optB88-vdW relaxation, 2 runs (4 atoms, 3 steps): 69 s (7×7×7 k-mesh) and 85 s (1,458 k-points) on 16 vCPUs.", "VASP, optB88-vdW single point with band energies (4 atoms, 686 k-points, bands at 78 k-points): 33 s on 16 vCPUs (Intel Xeon).", "Together these used 2.6 vCPU-hours."]}}